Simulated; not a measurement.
{"formula": "Tb2Cr2C3", "space_group": "C2/m", "property": "plasma frequency and Fermi velocity", "method": {"name": "r²SCAN", "program": "Our DFT code and BoltzTraP2 26.3.1", "known_error": "In our tests on 28 metals, its plasma frequencies missed the measured ones by 13% in the median and were mostly too high, most of all in the magnets Fe and FeSn, at 1.7 and 2.6 times the measured."}, "notes": ["BoltzTraP2 interpolated the bands from 808 irreducible k-points. The sums over the Fermi surface are at 300 K, without spin–orbit coupling. The plasma frequency is Drude's, unscreened. All electrons are taken to have one mean free path λ, which isn't calculated. Correlations that make electrons heavier are left out.", "These are the figures of the magnetic order that is given, and can change much with that order.", "The remaining notes are on the crystal's structure and ground state.", "Tb is calculated as trivalent, with its 4f electrons held in the core, so their moment and levels are left out. Its PAW file is pslibrary's, regenerated with an added f projector that was set by agreement with VASP.", "r²SCAN can give a metal moments that are too large, or that the real one lacks, and can choose the wrong order."], "values": {"plasma_frequency_eV": 2.11, "rms_fermi_velocity_1e5_m_per_s": 2.35, "resistivity_times_mean_free_path_1e-16_ohm_m2": 27.1, "lowest_plasma_frequency_eV": 1.54, "highest_plasma_frequency_eV": 2.88, "resistivity_times_mean_free_path_along_best_axis_1e-16_ohm_m2": 14.9, "resistivity_times_mean_free_path_along_worst_axis_1e-16_ohm_m2": 51.9}, "structure": {"cell": {"a": 10.386, "b": 3.405, "c": 5.572, "beta": 105.56}, "sites": [["Tb", "4i", 0.3951, 0, 0.6824], ["Cr", "4i", 0.1567, 0, 0.8916], ["C", "2a", 0, 0, 0], ["C", "4i", 0.2881, 0, 0.2266]], "relaxed_in": "r²SCAN", "starting_structure": "a calculated one from the Materials Project"}, "ground_state": {"method": "r²SCAN", "program": "our DFT code", "energy_above_hull_meV_per_atom": 0, "magnetic_order_without_4f_moments": "antiferromagnetic"}, "notes_on_the_results": {"notes": ["The plasma frequency is 2.88 eV along b, 1.66 at 15° from the normal to the ab plane and 1.54 at 15° from a, with a root mean square of 2.11. On their own k-mesh, these sums have 0.42 states per eV and atom at the Fermi level.", "The resistivity times λ is 14.9 × 10⁻¹⁶ Ω m² along b, 41.4 at 5° from the normal to the ab plane and 51.9 at 5° from a, with a harmonic mean of 27.1."]}, "run_times": {"this_property": ["Our DFT code, r²SCAN single point with band energies, 6 runs (14 atoms, 486 k-points, spin-polarised): from 29 s (bands at 112 k-points) to 43 s (bands at 404 k-points) on 16 vCPUs (AMD EPYC), summing to 3.6 min.", "BoltzTraP2, band interpolation and Boltzmann transport, 3 runs (14 atoms, 14 bands): from 5 s (112 irreducible k-points) to 6 s (808 irreducible k-points) on 4 vCPUs (AMD EPYC), summing to 16 s.", "Together these used 58 vCPU-minutes."]}}